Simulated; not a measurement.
{"property": "formation energy and charge levels of a defect in a 2D semiconductor or insulator", "host": "monolayer phosphorene (black phosphorus)", "formula": "P", "defect": "Y on a site of P", "symbol": "Y_P", "series": ["Atoms on a site of P, in monolayer phosphorene, with what is put in changing", "Monolayers with Y on the site of an atom, with the host changing"], "method": "Plane-wave PAW DFT in our DFT code, on a free-standing monolayer that repeats only in its plane, with no symmetry and no vibrations. r²SCAN+rVV10 made 69 rough relaxations in a cell of 48 sites at one k-point, from different sites, remade bonds, random moves and net spins, and from the lowest neutral shapes among 120 relaxations in a learned potential. The search had no starts from the learned potential PET-MAD. In 3,051 other cases its starts gave a neutral form over 0.1 eV (4% of a typical gap) below the other first starts' in 1.0%, and such a form of another defect in 2.4%. That test covered only neutral states. r²SCAN+rVV10 relaxed the lowest few at each charge in the main cell of 144 sites at Γ, and HSE06, which has no dispersion here, relaxed the lowest few of those, and each charge's shape at the next. r²SCAN+rVV10 also tried HSE06's lowest. rev-vdW-DF2 relaxed only r²SCAN+rVV10's lowest, or failing that HSE06's. Each of these three functionals has its own lattice, which is held. Forces were brought under 0.025 eV/Å. The charges from −2 to +2 were tried. The screened hybrid is a single point on HSE06's structure. It is r²SCAN with a share of exact exchange that follows the sheet's calculated screening, from 7% at short range to 100% at long range. Spin–orbit coupling is only in the values that name it, which are single points with any moment along the normal. Each listed charge's lowest state in the main cell was tested by our DFT code's search for lower electronic states. A charged cell is corrected to a lone defect by our own form of the dielectric-slab correction (after Komsa and others, Phys. Rev. X 4, 031044), with r²SCAN+rVV10's static polarisabilities and the far atoms' potentials.", "lab_check_and_known_error": "This kind missed its lab check for levels, sites and ionisation energies, and passed it for the type of doping. The levels were measured by tunnelling in Mo and W dichalcogenides on substrates, while these sheets are free, and are themselves uncertain by 0.1 to 0.35 eV. With spin–orbit shifts added, HSE06's one-electron levels missed 21 measured depths by 0.30 eV on average (14% of the gap, against a mark of 10%), mostly by being shallower, and ordered 87% of clearly different pairs rightly. Its charge transition levels missed 12 by 0.29 eV (15%), the screened hybrid's by 0.27 (14%), and both ordered only 55% rightly. HSE06 had the measured type of doping in 24 of 26 cases, and the site, shape or spin in 10 of 14, some of them measured on thicker crystals, and two hosts' ionisation energies missed by 3% on average. Before doubtful measurements were set aside those were 25 of 29, 10 of 15 and, for three hosts, 6%. No formation energy was checked against a measurement. In r²SCAN+rVV10, and mostly in Mo and W dichalcogenides, a cell about twice as large moved formation energies and levels by 0.02 eV on average (under 1% of the mean energy or gap), though a shallow carrier's can move by 0.2. In that functional VASP repeated 49 formation energies to 0.02 eV on average (0.7% of their mean size), and 99 levels to under 0.01 eV (0.3% of the gap). In 59 cases from across this kind, a search with three times the starts found an HSE06 state that was over 0.1 eV lower (4% of a typical gap) at 10 of 195 charges, by up to 0.85 eV, though at none in a Mo or W dichalcogenide.", "definitions": "A defect counts as named while its guests stay near their sites and no other atom leaves its own by most of a bond. Other defects of the same atoms, such as swaps, weren't searched in full. Charge transition levels are thermodynamic, between the lowest shapes and spins found at each charge, and include the weakly screened energy of charging a sheet in vacuum. Of the band gaps, only the screened hybrid's and G₀W₀'s have that energy too, so a level just beyond another method's edge (a negative depth) can be inside a free sheet's gap. The screened hybrid's depths can be a few tenths of an eV too large, as its gap is mostly wider than G₀W₀'s and lacks spin–orbit coupling. A substrate or a dielectric would narrow the gap, and make donors and acceptors shallower. A carrier spreads over the cell if its mean weight on the outer half of the atoms is over 60% of that on all. A charge that is only such a carrier isn't counted, and a method that doesn't hold a charge has no value for its levels. A defect that is positive at mid-gap acts as a donor, and one that is negative as an acceptor, while a neutral one may still be a deep trap. There two charges are given where a level lies within 0.1 eV, and a neutral defect's spread carrier counts as given up. The screening length is 2π times the in-plane polarisability. One-electron levels are Kohn–Sham eigenvalues above that method's valence band, aligned by the far atoms with no charge correction. They're among the ten bands on either side of the last filled one, less those that spread over the cell. Without spin or spin–orbit coupling each holds two electrons. HSE06's solid reservoirs have r²SCAN+rVV10's cells, which are scaled to its own minimum unless they hold layers, chains or molecules. In a limit that is rich in one of the host's elements, the monolayer sets the other's, and no further compound is considered. A method in which the monolayer is unstable against its elements has no such limits. Heights count from the bent sheet, and nearest atoms are in Å from the defect's middle, with z along the normal. Moments are Hirshfeld's. A small v is a vacancy.", "notes": ["At the charge +2, r²SCAN+rVV10 didn't hold a further hole at the defect.", "At the charge +1, r²SCAN+rVV10 didn't hold a further hole at the defect.", "At the charge -2, r²SCAN+rVV10 didn't hold a further electron at the defect.", "In the screened hybrid the charge -1 is stable over less than 0.15 eV, which is within the method's error."], "host_values": {"lattice_constants_Å": {"HSE06": [3.284, 4.583], "r²SCAN+rVV10": [3.288, 4.587], "rev-vdW-DF2": [3.309, 4.541]}, "bonds_in_HSE06_Å": {"P–P": [2.2, 2.23]}, "band_gap_eV": {"HSE06": 1.6, "screened hybrid": 2.15, "r²SCAN+rVV10": 1.03, "rev-vdW-DF2": 0.78, "r²SCAN+rVV10 with spin–orbit coupling": 1.03, "G₀W₀ from r²SCAN, on HSE06's structure": 2.18}, "valence_band_from_the_vacuum_eV": {"HSE06": -5.46, "screened hybrid": -5.76, "r²SCAN+rVV10": -5.2, "rev-vdW-DF2": -5.16, "r²SCAN+rVV10 with spin–orbit coupling": -5.2}, "static_screening_length_in_r²SCAN+rVV10_Å": 32.4}, "formation_energy_when_neutral_eV": {"from hcp Y and black P": {"HSE06": -1.16, "r²SCAN+rVV10": -1.29, "rev-vdW-DF2": -1.12}, "with P from the monolayer itself": {"HSE06": -1.15, "r²SCAN+rVV10": -1.2, "rev-vdW-DF2": -1.02}}, "charge_with_the_Fermi_level_at_mid_gap": {"HSE06": "0", "screened hybrid": "0", "r²SCAN+rVV10": "0", "rev-vdW-DF2": "0"}, "charges_stable_within_the_gap": {"HSE06": [0], "screened hybrid": [0, -1]}, "charge_transition_levels": [{"transition": "(0/-1)", "from_the_vacuum_eV": {"HSE06": -3.58, "screened hybrid": -3.63}, "above_the_valence_band_eV": {"HSE06": 1.88, "screened hybrid": 2.12}, "below_the_conduction_band_eV": {"HSE06": -0.29, "screened hybrid": 0.03}}], "agreement_of_the_methods": "HSE06, r²SCAN+rVV10 and rev-vdW-DF2 agree on the sign of the formation energy from the elements, and span 0.17 eV, or 13% of the largest. HSE06, screened hybrid, r²SCAN+rVV10 and rev-vdW-DF2 agree on its charge at mid-gap. From the vacuum, the 2 functionals' (0/-1) levels span 0.05 eV, or 3% of HSE06's gap.", "states": [{"charge": 0, "method": "HSE06", "net_spin_μB": 0, "structure": "One Y lies 0.19 Å outwards and 0.67 Å sideways from a site of P, with 8 P at 2.65, 2.68, 2.75, 2.89, 3.06, 3.10, 3.28 and 3.47 Å. The sheet bends by 0.3 Å across the cell.", "Bader_charges_e": ["Y +1.80"], "one_electron_levels_in_the_gap_eV": {"HSE06": [], "r²SCAN+rVV10 with spin–orbit coupling": []}, "nearest_atoms": ["Y 0.00 0.00 1.02", "P -1.90 1.98 1.06", "P 1.53 2.20 0.95", "P -0.22 -0.29 -1.61", "P 1.39 -2.53 0.76", "P -1.82 -2.46 0.78", "P 3.02 0.63 0.80", "P 1.44 -1.73 -1.37", "P -3.53 0.58 0.88"]}, {"charge": -1, "method": "HSE06", "net_spin_μB": 1, "structure": "One Y lies 0.09 Å outwards and 0.68 Å sideways from a site of P, with 9 P at 2.65, 2.74 (×2), 2.85 (×2), 3.22 (×2) and 3.39 (×2) Å. The sheet bends by 0.3 Å across the cell.", "largest_moments_μB": ["Y 0.17", "P 0.10", "P 0.10", "P 0.06", "P 0.06", "P 0.06"], "Bader_charges_e": ["Y +1.75"], "one_electron_levels_in_the_gap_eV": {"HSE06": ["1.33: up, filled, 86% on P, 14% on Y"]}, "charge_correction_eV": 0.56, "nearest_atoms": ["Y 0.00 0.00 0.95", "P -1.75 2.11 1.08", "P 1.74 2.11 1.08", "P 0.00 -0.22 -1.68", "P 1.50 -2.42 0.84", "P -1.50 -2.42 0.84", "P 1.64 -1.64 -1.28", "P -1.64 -1.64 -1.28", "P 3.33 0.65 0.89", "P -3.33 0.65 0.89"]}], "lowest_neutral_shapes_of_the_search": [{"method": "r²SCAN+rVV10, roughly, in the small cell", "above_the_lowest_eV": 0.0, "net_spin_μB": 0, "structure": "One Y lies 0.12 Å outwards and 0.66 Å sideways from a site of P, with 8 P at 2.66, 2.68, 2.77, 2.88, 3.01, 3.09, 3.24 and 3.46 Å. The sheet bends by 0.2 Å across the cell."}, {"method": "r²SCAN+rVV10, roughly, in the small cell", "above_the_lowest_eV": 0.03, "net_spin_μB": 0, "structure": "One Y lies 0.12 Å outwards and 0.62 Å sideways from a site of P, with 9 P at 2.65, 2.73 (×2), 2.97, 2.99, 3.29, 3.33 and 3.35 (×2) Å. The sheet bends by 0.2 Å across the cell."}], "run_times": ["r²SCAN+rVV10 single point in our DFT code (48 atoms): 12 s on 4 vCPUs (AMD EPYC).", "r²SCAN+rVV10 rough relaxations of the search, up to eight in turn, in our DFT code, 14 runs (48 atoms): 87 to 1,391 s each on 4 vCPUs (AMD EPYC 9755).", "relaxations with a learned potential, and not DFT (48 atoms): 11 s on one shared H100.", "r²SCAN+rVV10 single point in our DFT code, 3 runs (144 atoms): 32 to 68 s each on 16 vCPUs (AMD EPYC, AMD EPYC 9755).", "r²SCAN+rVV10 relaxation in our DFT code, 11 runs (144 atoms): 171 to 967 s each on 16 vCPUs (AMD EPYC 9755, Intel Xeon 6975P-C, Intel Xeon Platinum 8488C).", "HSE06 single point in our DFT code (144 atoms): 13 s on one H200.", "HSE06 relaxation in our DFT code, 3 runs (144 atoms): 12 to 20 s each on one H100.", "HSE06 search for a lower electronic state in our DFT code, 2 runs (144 atoms): 32 s each on one H100.", "r²SCAN+rVV10 search for a lower electronic state in our DFT code (144 atoms): 276 s on 16 vCPUs (AMD EPYC 9755).", "screened hybrid single point in our DFT code (144 atoms): 35 s on one H200.", "screened hybrid single point with a search for a lower electronic state in our DFT code, 2 runs (144 atoms): 37 to 95 s each on one H100.", "rev-vdW-DF2 single point in our DFT code (144 atoms): 20 s on 16 vCPUs (AMD EPYC).", "rev-vdW-DF2 relaxation with a search for a lower electronic state in our DFT code, 2 runs (144 atoms): 134 to 651 s each on 16 vCPUs (AMD EPYC 9755).", "r²SCAN+rVV10 spin–orbit single point in our DFT code (144 atoms): 10 s on one H100.", "r²SCAN+rVV10 spin–orbit single point with a search for a lower electronic state in our DFT code (144 atoms): 15 s on one H100."]}